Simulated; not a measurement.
{"material": "amorphous Si₈₃B₁₇ oxynitride with 26% N", "nominal_atomic_percent": {"B": 6.31, "N": 16.35, "O": 46.54, "Si": 30.8}, "how_its_cells_were_made": "The learned potential PET-MAD-S 1.6 cooled 6 melts of about 99 atoms (starting temperature 4000 to 4500 K) at 110 to 120 K/ps, with its pressure corrected to DFT's, to 45% of their starting temperature, and then to 300 K in a few ps. VASP, in r²SCAN+rVV10 without spin, then relaxed each glass's atoms and volume at 0 K. Springs kept the hot anions from pairing. So fast a quench leaves more disorder than a real glass has, and the composition may really crystallise or unmix.", "caution": "Some of these results are doubtful; see the notes after them.", "cells": 6, "density": {"method": "The volume that VASP's r²SCAN+rVV10 gave after the learned potential's quench.", "known_error": "It was 4% from the measured density (root mean square) in 45 oxide glasses and dense films.", "g_per_cm3": 2.46}, "thermal_conductivity": {"method": "Calculated by the harmonic theory of Allen and Feldman, in r²SCAN+rVV10 without spin, by our plane-wave PAW DFT code. That relaxed each cell's atoms again at its volume, to 0.003 eV/Å, and found its force constants by perturbation theory, at 500 eV and Γ. They were interpolated to 4×4×4 wavevectors, with the long-ranged forces of the Born charges. A mode's diffusivity sums its couplings to the others by the heat flux, and we gave that sum's delta function a Gaussian's standard deviation of 1.6 to 1.8 meV, which is four spacings of the lower half of the modes. The modes have Bose–Einstein statistics, and the structure is frozen at every temperature. Anharmonicity, the long free paths of sound waves, any electrons' heat and a film's interfaces are left out.", "known_error": "It usually reads low, and it failed its check on films. For about 55 bulk oxide glasses at room temperature, it gave a median 0.8 of the measured value, and 0.65 to 1.1 for eight in ten. About a quarter of those were measured as diffusivities, which we multiplied by our own heat capacities. For 19 oxide and nitride films the median was 0.8 too, but that range was 0.5 to 1.6, and it predicted the changes between one laboratory's films no better than assuming none. In–Zn and In–Ga–Zn oxides read 0.45 to 0.75, and no oxide of Hf or Zr could be checked. Other temperatures are nearly unchecked, and the cold values can be much lower still, as Si₃N₄'s was at 100 K.", "numerical_tests": "In tests on three to fourteen oxide cells each, other k-points, a higher cutoff or HSE06 moved the value at 300 K by under 2%. Twice the atoms moved Al₂O₃'s by 2%, and SiO₂'s by −1 ± 8%. VASP's force constants, with our own sum, agreed within 3% in two cells.", "at_300_k_w_per_m_k": 0.955, "its_standard_error_over_the_cells": 0.04, "by_cell_at_300_k_w_per_m_k": {"1": 0.969, "2": 1.05, "3": 0.837, "4": 0.873, "5": 0.944, "6": 1.06}, "thermal_diffusivity_at_300_k_mm2_per_s": 0.526, "by_temperature_w_per_m_k": {"100 K": 0.418, "150 K": 0.616, "200 K": 0.762, "250 K": 0.871, "300 K": 0.955, "400 K": 1.07, "500 K": 1.15, "600 K": 1.19}}, "minimum_thermal_conductivity": {"method": "Cahill and Pohl's formula, for comparison, with the speeds of sound from Voigt's averages of VASP's r²SCAN+rVV10 elastic constants. For those a learned potential proposed how the ions follow a strain.", "known_error": "For about 75 oxides and nitrides, the value at 300 K was a median 1.0 times the measured one, and 0.7 to 1.6 for eight in ten. Such cells' Young's moduli average about a fifth under the measured ones, so the speeds are probably a tenth low.", "longitudinal_and_transverse_speeds_km_per_s": [7.22, 4.13], "at_300_k_w_per_m_k": 1.3, "at_high_temperature_w_per_m_k": 1.6}, "thermodynamics": {"method": "Our harmonic sums over the same r²SCAN+rVV10 modes of our DFT code, at constant volume.", "known_error": "They weren't checked against measurements. They leave out anharmonicity, expansion, the glass transition and the configurational entropy.", "heat_capacity_j_per_g_k": {"100 K": 0.231, "150 K": 0.384, "200 K": 0.519, "250 K": 0.636, "300 K": 0.736, "400 K": 0.891, "500 K": 0.998, "600 K": 1.07}, "vibrational_entropy_at_300_k_j_per_k_and_mole_of_atoms": 12.2, "zero_point_energy_mev_per_atom": 111.0}, "vibrations": {"method": "Our sums over the same harmonic r²SCAN+rVV10 modes and Allen–Feldman diffusivities of our DFT code, with the cells pooled. A participation ratio is 1 where all atoms share a mode's energy equally.", "known_error": "They weren't checked against measurements. In four cells of various glasses, VASP's wavenumbers agreed within about 5 cm⁻¹ (root mean square). So small a cell describes the lowest band poorly, and overstates a localised mode's participation ratio.", "columns": ["per cent of the modes", "their mean diffusivity in mm²/s", "per cent of the conductivity at 300 K", "their mean participation ratio at Γ", "per cent of the infrared intensity at Γ, by the Born charges of every cell"], "by_wavenumber_per_cm": {"0 to 100": [3.6, 1.033, 12.5, 0.43, 0.0], "100 to 200": [10.3, 0.755, 25.2, 0.46, 0.2], "200 to 300": [11.2, 0.629, 21.1, 0.47, 0.9], "300 to 400": [12.4, 0.513, 17.1, 0.47, 3.0], "400 to 500": [11.2, 0.394, 10.3, 0.45, 7.2], "500 to 600": [6.9, 0.324, 4.4, 0.38, 3.7], "600 to 700": [6.6, 0.302, 3.2, 0.29, 3.7], "700 to 800": [7.3, 0.277, 2.5, 0.31, 7.2], "800 to 900": [7.2, 0.215, 1.5, 0.25, 12.7], "900 to 1000": [6.0, 0.161, 0.7, 0.16, 17.0], "1000 to 1100": [6.4, 0.199, 0.7, 0.17, 17.0], "1100 to 1200": [5.5, 0.236, 0.5, 0.16, 11.9], "1200 to 1300": [2.7, 0.171, 0.1, 0.08, 5.2], "1300 to 1400": [1.6, 0.183, 0.1, 0.05, 5.7], "1400 to 1500": [0.9, 0.134, 0.0, 0.04, 2.6], "1500 to 1600": [0.1, 0.074, 0.0, 0.02, 0.5], "1600 to 1700": [0.1, 0.045, 0.0, null, 0.0], "1900 to 2000": [0.2, 0.025, 0.0, 0.02, 1.3]}}, "dielectric_response": {"method": "Perturbation theory in r²SCAN+rVV10 by our DFT code, on a shifted 2×2×2 mesh, with the ions' part from the harmonic modes at Γ. One soft mode can dominate that part in a cell, so these are medians over every cell.", "known_error": "These weren't themselves checked against measurements. In 356 oxide cells both constants were a median 2% above those of a method in VASP, whose static constant erred by about 25% against measured oxides. That one was 1.6 to 1.8 times too high for five of nine films with much La or Zr, and only 0.4 to 0.6 of the four highest measured constants, those of Nb₂O₅, SrTa₂O₆, LaLuO₃ and a bismuth borate.", "electronic_dielectric_constant": 2.59, "static_dielectric_constant": 4.8, "mean_born_charges_e": {"B": 2.18, "N": -2.01, "O": -1.71, "Si": 3.19}}, "notes_on_the_results": {"caution": ["In these cells, as last relaxed in r²SCAN+rVV10 by our DFT code, boron has only two neighbours within 2 Å at 4 of 37 sites. The learned potential's fast quench often leaves such atoms, which a real glass needn't have. In r²SCAN+rVV10, cells with them typically have a harmonic mode at 1,800 to 2,100 cm⁻¹, which cells without them lack."]}, "run_times": ["r²SCAN+rVV10 relaxation, perturbation theory with a field and Allen–Feldman sums in our DFT code, 6 runs (97 to 102 atoms): 321 to 459 s each on 16 vCPUs (AMD EPYC)."]}